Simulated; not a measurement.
{"formula": "(NH4)2Nd2(CO3)(C2O4)3·2H2O", "space_group": "P-1", "property": "band gap", "method": {"name": "HSE06, without phonons or spin–orbit coupling", "program": "our DFT code", "known_error": "In our tests on crystals other than halides to which it gave 4 to 6 eV, HSE06 missed 14 measured band gaps by 0.4 eV on average, nearly always too narrow, and 28 edges of absorption by as much, either way."}, "notes": ["Real 4f levels can lie within the gap, and absorb light below it.", "Coordinates of k are in the reciprocal axes of the conventional cell.", "The remaining notes are on the crystal's structure and ground state.", "Nd is calculated as trivalent, with its 4f electrons held in the core, so their moment and levels are left out. Its PAW file is pslibrary's, regenerated with an added f projector that was set by agreement with VASP."], "values": {"band_gap_eV": 4.92, "gap_type": "direct", "valence_top_at": "zone-boundary point k = (0.5, 0.5, 0.5)", "conduction_bottom_at": "zone-boundary point k = (0.5, 0.5, 0.5)", "least_direct_gap_eV": 4.92}, "structure": {"cell": {"a": 8.555, "b": 9.357, "c": 10.322, "alpha": 73.89, "beta": 88.14, "gamma": 81.32}, "sites": [["N", "2i", 0.2018, 0.3597, 0.3391], ["N", "2i", 0.2771, 0.7856, 0.8527], ["H", "2i", 0.1287, 0.6674, 0.3115], ["H", "2i", 0.1441, 0.761, 0.1684], ["H", "2i", 0.1523, 0.2718, 0.3231], ["H", "2i", 0.1814, 0.4531, 0.2579], ["H", "2i", 0.1543, 0.3861, 0.4237], ["H", "2i", 0.1947, 0.7738, 0.7877], ["H", "2i", 0.2372, 0.8758, 0.8903], ["H", "2i", 0.2991, 0.6878, 0.9318], ["H", "2i", 0.3226, 0.329, 0.3523], ["H", "2i", 0.3741, 0.4286, 0.0497], ["H", "2i", 0.3809, 0.8047, 0.8024], ["H", "2i", 0.4292, 0.5299, 0.1294], ["Nd", "2i", 0.1959, 0.3044, 0.8199], ["Nd", "2i", 0.3513, 0.899, 0.4103], ["C", "2i", 0.01, 0.9332, 0.5643], ["C", "2i", 0.009, 0.573, 0.9441], ["C", "2i", 0.2634, 0.5643, 0.5457], ["C", "2i", 0.2795, 0.0155, 0.0814], ["C", "2i", 0.3092, 0.133, 0.6359], ["C", "2i", 0.3665, 0.1386, 0.1084], ["C", "2i", 0.3867, 0.5765, 0.6473], ["O", "2i", 0.051, 0.3048, 0.0353], ["O", "2i", 0.0868, 0.6811, 0.2202], ["O", "2i", 0.0827, 0.5574, 0.8404], ["O", "2i", 0.1052, 0.0796, 0.3566], ["O", "2i", 0.1384, 0.846, 0.5802], ["O", "2i", 0.1641, 0.1464, 0.6628], ["O", "2i", 0.1709, 0.4699, 0.5843], ["O", "2i", 0.2287, 0.0383, 0.9634], ["O", "2i", 0.2682, 0.6509, 0.4284], ["O", "2i", 0.2689, 0.9023, 0.1781], ["O", "2i", 0.3412, 0.5217, 0.075], ["O", "2i", 0.3888, 0.2464, 0.0085], ["O", "2i", 0.3732, 0.0654, 0.5493], ["O", "2i", 0.3989, 0.48, 0.7595], ["O", "2i", 0.4056, 0.1905, 0.6959], ["O", "2i", 0.4114, 0.1217, 0.2268], ["O", "2i", 0.4649, 0.684, 0.6079]], "relaxed_in": "r²SCAN+rVV10", "starting_structure": "a calculated one from the Materials Project"}, "ground_state": {"method": "r²SCAN+rVV10", "program": "our DFT code", "energy_above_hull_meV_per_atom": 29, "band_gap_eV": 3.57, "magnetic_order_without_4f_moments": "none"}, "notes_on_the_results": {"notes": ["The valence bands are as high at Γ, to within 0.01 eV."]}, "run_times": {"this_property": ["Our DFT code, HSE06 single point with band energies (80 atoms, 8 k-points, bands at 6 k-points): 10 min on 32 vCPUs (Intel Xeon)."]}}